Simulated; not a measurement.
{"molecule": "TaCl2(OMe)", "what": "The cross section and rate for the ionisation of dichloro(methoxo)tantalum by electrons, with its polarisability, in the gas", "formula": "CH3Cl2OTa", "ligands": {"OMe": "methoxo"}, "about": "Each species is calculated as one molecule in vacuum, in its lowest form found. Molecules are chosen to fill series, and some have never been made.", "series": ["The ions of MCl2(OMe), in the gas", "The ions of TaCl2X, in the gas", "The ions of TaClₙ(OMe), in the gas", "The ions of TaCl₃₋ₙ(OMe)ₙ, in the gas"], "method": {"structure": "The lowest form found of the neutral, a singlet, from starts that the learned potential OrbMol-v2 proposed. It was relaxed in ωB97X-D3(BJ), in PySCF.", "cross_section": "The binary-encounter-Bethe (BEB) model of Kim and Rudd (Phys. Rev. A 50, 3954), a formula with no fitted constant, on the binding and kinetic energies of Hartree–Fock orbitals from PySCF 2.15.1. Those are in def2-TZVP. The level with the largest share (92%) of the orbital that ωB97X-D3(BJ)'s ion lacks is moved to ωB97M-V's vertical ionisation energy, as is any that lies above that, and the others keep Hartree–Fock's energies, which are often too deep. The rates depend strongly on those levels, so they're rougher than the peak. It's the total over all the ions that a collision gives, but leaves out excitation followed by autoionisation. Orbitals of like energies are listed together. Atoms beyond Ne have that basis uncontracted, and SBKJC core potentials, after Huo and Kim (Chem. Phys. Lett. 319, 576). Ionisation from those cores is left out.", "on_G₀W₀'s_levels": "The same sum, on ωB97X-D3(BJ)'s orbitals in that basis, with their binding energies from PySCF's G₀W₀ (density-fitted, by analytic continuation), and with no level moved. Each estimates a band of the photoelectron spectrum, without spin–orbit coupling, though beyond about 20 eV a real band often breaks up into satellites. Levels that DFT puts deeper than 40 eV only keep DFT's energies, and are marked so. A level's make-up is Löwdin's, in the free atoms' orbitals. Each spin has levels of its own, which only roughly stand for the ion's multiplets.", "dipole_and_polarisability": "ωB97M-V without its VV10 term, in PySCF, with all electrons in x2c-TZVPPall and diffuse functions. The polarisability is the electronic part alone, from the dipole in small static fields."}, "checks_against_measurements": ["On 1 measured peak cross section of a transition metal's compound, BEB on Hartree–Fock's levels is off by 0.30 Å² (2.0%), but that is too few to judge. BEB on G₀W₀'s levels is off by 9.7%.", "The rates, and the cross sections away from the peak, aren't checked.", "On 23 measured first photoelectron bands of transition metals' compounds (mostly closed shells), G₀W₀ is off by a mean of 0.25 eV (2.6%) and at most 0.7 eV, which passes the limit of 5% that was set beforehand. Their deeper levels aren't checked.", "On 16 measured polarisabilities (of hydrides, halides, three metallocenes and OsO4), ωB97M-V is off by a mean of 0.31 Å³ (3.6%), which passes the limit of 6% that was set beforehand, as do its trends. It had no case like this one, so this counts as unchecked."], "doubts": ["Some of these results are doubtful; see the notes after them."], "vertical_ionisation_energy_eV": {"ωB97M-V": 7.1, "PBE0-D3(BJ)": 6.92, "r²SCAN-D4": 6.87, "B2GP-PLYP-D3(BJ)": 6.89, "CCSD(T)": 7.0}, "Hartree–Fock_orbitals_[binding_eV,kinetic_eV,electrons]": [[8.2, 33.3, 2, "moved to the ionisation energy"], [12.5, 26.4, 2], [12.8, 23.4, 2], [13.1, 22.7, 4], [13.2, 38.8, 2], [13.6, 47.4, 2], [14.3, 33.0, 2], [14.6, 25.3, 2], [17.9, 36.3, 4], [18.3, 52.1, 2], [25.8, 44.9, 2], [29.2, 15.8, 4], [36.8, 72.4, 2], [49.6, 46.8, 2], [50.7, 45.9, 4], [89.0, 35.9, 2], [307.6, 436.0, 2], [560.4, 794.3, 2]], "BEB_cross_section_Å²": {"8 eV": 0.262, "10 eV": 0.847, "12 eV": 1.34, "15 eV": 2.86, "20 eV": 6.23, "30 eV": 10.8, "50 eV": 14.4, "70 eV": 15.2, "100 eV": 14.7, "200 eV": 11.6, "500 eV": 6.81, "1000 eV": 4.13}, "its_peak": {"eV": 72, "Å²": 15.2}, "BEB_rate_coefficient_for_Maxwellian_electrons_m³_per_s": {"kT = 2 eV": {"value": 9.4e-16, "with_the_methods'_highest_and_lowest_ionisation_energies": [9.4e-16, 1.1e-15]}, "kT = 3 eV": {"value": 5e-15, "with_the_methods'_highest_and_lowest_ionisation_energies": [5e-15, 5.5e-15]}, "kT = 5 eV": {"value": 2.5e-14, "with_the_methods'_highest_and_lowest_ionisation_energies": [2.5e-14, 2.6e-14]}, "kT = 10 eV": {"value": 1.1e-13, "with_the_methods'_highest_and_lowest_ionisation_energies": [1.1e-13, 1.2e-13]}}, "on_G₀W₀'s_levels": {"G₀W₀_levels_[binding_eV,kinetic_eV,electrons,make-up]": [[6.8, 30.1, 2, "67% Ta 5d, 29% Ta 6s"], [11.9, 34.7, 2, "68% Cl 3p, 23% O 2p"], [12.1, 29.0, 2, "78% Cl 3p"], [12.3, 35.7, 2, "60% Cl 3p, 25% O 2p"], [12.4, 23.1, 4, "88% Cl 3p"], [12.5, 44.5, 2, "43% O 2p"], [13.5, 31.2, 2, "55% Cl 3p"], [13.8, 25.5, 2, "79% Cl 3p"], [16.6, 35.3, 4, "44% C 2p, 30% O 2p"], [17.0, 53.0, 2, "50% O 2p, 22% C 2p"], [23.2, 47.2, 2, "36% C 2s, 29% H 1s"], [24.8, 15.9, 4, "90% Cl 3s"], [31.6, 72.8, 2, "65% O 2s"], [45.6, 46.5, 4, "99% Ta 5p", "DFT's"], [46.4, 46.0, 2, "95% Ta 5p", "DFT's"], [80.2, 36.5, 2, "98% Ta 5s", "DFT's"], [281.7, 435.6, 2, "99% C 1s", "DFT's"], [524.3, 793.8, 2, "100% O 1s", "DFT's"]], "BEB_cross_section_Å²": {"8 eV": 0.409, "10 eV": 1.08, "12 eV": 1.65, "15 eV": 3.81, "20 eV": 7.61, "30 eV": 12.6, "50 eV": 16.4, "70 eV": 17.1, "100 eV": 16.4, "200 eV": 12.8, "500 eV": 7.46, "1000 eV": 4.5}, "its_peak": {"eV": 70, "Å²": 17.1}, "BEB_rate_coefficient_for_Maxwellian_electrons_m³_per_s": {"kT = 2 eV": 1.3e-15, "kT = 3 eV": 6.5e-15, "kT = 5 eV": 3.1e-14, "kT = 10 eV": 1.3e-13}, "agreement": "Its first level, at 6.82 eV, is 3% below ωB97M-V's vertical ionisation energy without its spin–orbit shift. Its peak is 12% above that on Hartree–Fock's levels, and its rate at kT = 3 eV is 29% above theirs."}, "in_ωB97M-V": {"dipole_moment_D": 3.47, "mean_polarisability_Å³": 14.2}, "atoms_in_ωB97X-D3(BJ)_Å": "Ta 0.000 0.000 0.000; Cl -1.266 -1.871 0.275; Cl -0.661 2.050 0.734; C 2.851 -0.274 -1.497; O 1.607 -0.147 -0.846; H 2.711 -0.107 -2.567; H 3.245 -1.277 -1.328; H 3.544 0.467 -1.095", "notes_on_the_results": {"doubts": ["In ωB97M-V, TaCl2(OMe) is a mixture of spins (⟨S²⟩ is 0.26, against 0.00 for a pure singlet), and no energy is corrected for that."]}, "run_times": ["ωB97X-D3(BJ) relaxations of a neutral species, with its vibrations, and its single points in four functionals and with spin–orbit coupling, and its ions at that structure, its Hartree–Fock orbitals and its dipole in small fields, in PySCF (8 atoms): 982 s on 8 vCPUs (AMD EPYC).", "ωB97X-D3(BJ) single points of a neutral and its cation, with the neutral's Hartree–Fock orbitals and G0W0 levels, in PySCF (8 atoms): 96 s on 4 vCPUs (AMD EPYC)."]}